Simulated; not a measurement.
{"formula": "Tb2S3", "space_group": "Pnma", "property": "point defect", "of": {"defect": "S vacancy", "site": ["S", "4c", 0.2724, 0.25, 0.1961]}, "method": {"name": "HSE06 supercell at one k-point, with the atoms held where r²SCAN left them after a search in PBEsol, and corrected for its size", "program": "VASP 6.6.1, with our DFT code for the band gap and the permittivities, and pydefect 0.10.1 for the correction", "known_error": "Seven anion vacancies' levels were 0.5 eV from measured ones on average."}, "notes": ["A shallow level's depth isn't the hybrid's own, since the model takes its mass and permittivity from the study in r²SCAN.", "The remaining notes are on the crystal's structure and ground state.", "Tb is calculated as trivalent, with its 4f electrons held in the core, so their moment and levels are left out. Its PAW file is pslibrary's, regenerated with an added f projector that was set by agreement with VASP."], "caution": "Some of these results are doubtful; see the notes after them.", "structure": {"cell": {"a": 10.676, "b": 3.886, "c": 10.503}, "sites": [["Tb", "4c", 0.01, 0.25, 0.1866], ["Tb", "4c", 0.1919, 0.25, 0.504], ["S", "4c", 0.1193, 0.25, 0.9444], ["S", "4c", 0.2724, 0.25, 0.1961], ["S", "4c", 0.454, 0.25, 0.8731]], "relaxed_in": "r²SCAN", "starting_structure": "a calculated one from the Materials Project"}, "values": {"host_band_gap_eV": 1.32, "stable_charges": [2, 1, 0], "further_charges_may_be_stable": true, "transition_levels": [{"charges": "+2/+1", "above_valence_band_eV": 1.24, "below_conduction_band_eV": 0.08, "kind": "shallow donor"}, {"charges": "+1/0", "above_valence_band_eV": 1.3, "below_conduction_band_eV": 0.02, "kind": "shallow donor"}]}, "ground_state": {"method": "r²SCAN", "program": "our DFT code", "energy_above_hull_meV_per_atom": 0, "magnetic_order_without_4f_moments": "none"}, "notes_on_the_results": {"notes": ["Charges from +2 to 0 were calculated, in a supercell of 60 atoms whose images lie 10.5 Å apart. There, at one mean-value k-point, away from Γ, VASP relaxed seven defect structures with PBEsol, and then, with r²SCAN, the best at each charge that the defect held. A relaxation stops, often at its first step in the second functional, once it is predicted to gain under 4 meV more in the first or 8 meV in the second, and that gain is counted. One that runs out of steps may have up to 50 meV left. The size correction (after Kumagai and Oba) uses a static permittivity of 16.9 to 18.4 by axis. Of three sites it is on the one that is lowest at a charge of +2, by 0.46 and 1.36 eV in PBEsol. Its other charges were started only there, and on another site its levels may differ.", "VASP then ran HSE06 on two of the defect's structures and on the perfect cell, with the atoms held. Those are the states that were stable in r²SCAN or might become so, and the hybrid hasn't tested any other charge. The valence-band top is the perfect cell's highest level, moved by r²SCAN's step from its k-point to the true top, and the gap of 1.3 eV is HSE06's by our DFT code. The 4f electrons of Tb are held in the core, so any band edge, level or trapping that they would bring is left out.", "As the Fermi level rises through the gap, the defect's charge goes from +2 to +1, then 0. (+2/+1) is shallow: no deeper state of its electron was found, and a hydrogen-like model with a calculated band mass of 0.45 free-electron masses binds it by roughly 0.082 eV. (+1/0) is shallow: no deeper state of its electron was found, and a hydrogen-like model with a calculated band mass of 0.45 free-electron masses binds it by roughly 0.02 eV. No negative state was found to be stable in the gap.", "Counting from the valence-band top, the study from r²SCAN's energies, in the same gap, has (+2/+1) shallow, about 0.082 eV from the conduction-band bottom by a hydrogen-like model; (+1/0) shallow, about 0.02 eV from the conduction-band bottom by a hydrogen-like model.", "At a charge of +2, its 5 nearest Tb (at first 2.80 to 3.35 Å away) move about 0.2 Å outwards, and its nearest S (at first 3.11 Å away) moves about 0.45 Å inwards.", "In HSE06 some of the charge is in a band at a charge of +1, so that state is left out.", "No run was made at a negative charge, since the search stops where PBEsol shows no level of the defect's own for more electrons, so such a state isn't ruled out.", "These further numbers aren't settled. A state at a charge of +1 isn't counted, since some of the charge is in a band. If it is counted, then by HSE06's own states, at +2 and +1, (+2/+1) lies 0.12 eV inside the conduction band. The energy of so spread an electron depends on the cell. At its one k-point, the perfect crystal's lowest empty level lies 0.44 eV above the conduction-band bottom, and the electron gains up to 0.10 eV by exchange with itself.", "The remaining notes are on the crystal's structure and ground state.", "At its size, the gap in r²SCAN is typically 20 to 40% too narrow, by our tests, and can be under half the real one."]}, "run_times": {"this_property": ["Our DFT code, r²SCAN single point (20 atoms, 24 k-points): 10 s on 4 vCPUs (AMD EPYC).", "Our DFT code, HSE06 single point (20 atoms, 32 k-points): 84 s on 32 vCPUs (AMD EPYC).", "Our DFT code, r²SCAN single point with band energies (20 atoms, 48 k-points, bands at 4 k-points): 20 s on 4 vCPUs (AMD EPYC).", "Our DFT code, r²SCAN DFPT Γ-point phonons, permittivity and Born charges with their ground state (20 atoms, 72 k-points, 432-point k-mesh for the field's response in a reduced basis): 13 min on 16 vCPUs (AMD EPYC).", "pydefect, finite-size charge corrections, 8 runs: 2 to 4 s each on 4 vCPUs, summing to 21 s.", "Its runs, timed or not, include those on the perfect crystal, and the semilocal search for the defect's structures."]}}